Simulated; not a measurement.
{"formula": "Ca2AuP", "space_group": "P2_1/m", "property": "Bader charges", "method": {"name": "r²SCAN, with Bader's analysis of the density", "program": "our DFT code", "known_error": "In our tests on over 100 crystals, our DFT code's and VASP's mean charges of an element differed by 0.01 e in the median, and by about 0.3 e at most, in perchlorates, where our DFT code's match a calculation with all the electrons."}, "notes": ["A Bader charge is not an oxidation state: in a salt it's usually smaller, and in an alloy it also counts how the atoms share the space.", "Our own script averages the atoms' charges, and gives any maximum of the density on a bond between two like atoms of a non-metal or metalloid to those atoms.", "The values leave out spin–orbit coupling."], "structure": {"cell": {"a": 5.859, "b": 4.402, "c": 7.793, "beta": 109.87}, "sites": [["Ca", "2e", 0.2194, 0.25, 0.4315], ["Ca", "2e", 0.2323, 0.25, 0.9322], ["Au", "2e", 0.6787, 0.25, 0.7912], ["P", "2e", 0.6748, 0.25, 0.2944]], "relaxed_in": "r²SCAN", "starting_structure": "a calculated one from the Alexandria database"}, "values": {"mean_charges_e": {"Ca": 1.43, "Au": -1.19, "P": -1.67}, "mean_basin_volumes_Å3": {"Ca": 14.0, "Au": 33.3, "P": 33.3}}, "ground_state": {"method": "r²SCAN", "program": "our DFT code", "energy_above_hull_meV_per_atom": 21, "magnetic_order": "none"}, "notes_on_the_results": {"notes": ["The remaining notes are on the crystal's structure and ground state.", "At its size, the gap in r²SCAN is typically 20 to 40% too narrow, by our tests, and can be under half the real one."]}, "run_times": {"this_property": ["Our DFT code, r²SCAN single point with Bader charges (8 atoms, 210 k-points): 17 s on 4 vCPUs (AMD EPYC)."]}}